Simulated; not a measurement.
{"formula": "CaCuMgF6", "space_group": "P-31c", "property": "refractive index and optical absorption", "method": {"name": "r²SCAN by independent particles, moved to HSE06's gap, without excitons, local fields, phonons or spin–orbit coupling", "program": "dft", "known_error": "We have no test on magnets, and in our tests on 54 other crystals with direct gaps over 1.2 eV, it missed the refractive index measured below the gap by 3% on average."}, "notes": ["The onsets share the error of HSE06's gap. In our tests on 44 magnetic insulators of 3d metals, HSE06 missed the measured gap, mostly an edge of absorption, by 0.7 eV on average, and was usually too wide.", "The remaining notes are on the crystal's structure and ground state.", "r²SCAN can choose the wrong magnetic order, or give one to a crystal that really has none."], "caution": "Some of these results are doubtful; see the notes after them.", "structure": {"cell": {"a": 5.198, "c": 9.756}, "sites": [["Ca", "2b", 0, 0, 0], ["Cu", "2c", "1/3", "2/3", 0.25], ["Mg", "2d", "2/3", "1/3", 0.25], ["F", "12i", 0.0055, 0.3562, 0.6387]], "relaxed_in": "r²SCAN", "starting_structure": "a calculated one from the Alexandria database"}, "values": {"refractive_index_at_long_wavelengths": 1.41, "electronic_permittivity": 2.0, "refractive_index_at_589_nm": 1.42, "refractive_index_at_589_nm_by_polarisation": {"across c": 1.42, "along c": 1.41}, "birefringence_at_long_wavelengths": 0.027, "birefringence_at_589_nm": 0.028, "abbe_number": 99, "onset_of_direct_absorption_at_1_per_μm_eV": 4.5, "onset_above_band_gap_eV": 0.05, "onset_of_direct_absorption_at_10_per_μm_eV": 7.75, "direct_absorption_at_589_nm_per_μm": 0, "efficiency_of_an_ideal_solar_cell_0.5_μm_thick_by_direct_absorption_percent": 0.0}, "ground_state": {"method": "r²SCAN", "program": "dft", "energy_above_hull_meV_per_atom": 54, "magnetic_order": "ferromagnetic", "kind_of_order_is_decided_in_this_method": false}, "notes_on_the_results": {"notes": ["Every transition is moved up by 3.33 eV, which makes the least direct gap 4.49 eV, as in HSE06. The band gap in HSE06 is 4.45 eV, and without phonons nothing is absorbed between the two.", "The transition across r²SCAN's least direct gap, at M, is forbidden or nearly so: its Kane energy 2|p|²/m is under 0.01 eV. No transition at that point up to 3.0 eV higher has a mean Kane energy of 1 eV.", "The polarisations' onsets lie close together: their spread, from where one reaches 1 per μm to where all do, is 0.06 eV.", "Up to 11 eV, the mean ε₂, smoothed, has peaks of 0.58 at 8.4 eV and 0.74 at 9.6 eV.", "The shift exceeds the gap that it corrects, so the strength of the absorption near the edge is uncertain. Where that absorption is strong, the index is uncertain too, even at long wavelengths. In a magnet one shift for all transitions is crude, and those within an ion's own shell, which colour many such crystals, are missing. Its magnetic order, with its orbitals, has less symmetry than the given structure, and so adds to any difference between polarisations. Domains, or warmth, would average that part out.", "The remaining notes are on the crystal's structure and ground state.", "The magnetic order is undecided, since the lowest states are too close to rank with confidence.", "A distortion to a lower symmetry strains the crystal by up to 2.4% and shifts atoms by up to 0.08 Å, which is averaged out in the structure that is given.", "Without a U, the gap in r²SCAN of a compound with moments on an open d shell can be several times too narrow."]}, "run_times": {"this_property": ["HSE06 single point with band energies (18 atoms, 32 k-points, bands at 1 k-point, spin-polarised): 51 s on 16 vCPUs (AMD EPYC).", "r²SCAN single point with independent-particle optics, 2 runs (18 atoms, 160 k-points, spin-polarised): 30 s (1 k-point for the optics, 34 empty bands) and 7.9 min (61 empty bands) on 16 vCPUs (AMD EPYC).", "Together these used 2.5 vCPU-hours."]}}